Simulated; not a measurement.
{"formula": "Ba2PoO", "space_group": "P4/nmm", "property": "spin–orbit splittings at the band edges", "method": {"name": "r²SCAN with spin–orbit coupling", "program": "dft", "known_error": "In our tests on 11 semiconductors with no atom heavier than tellurium, r²SCAN's split-off energies were typically 5% under the measured ones (in Carrier and Wei, arXiv:cond-mat/0403409), while its gaps are usually too narrow, and its spin splittings have had only one test against measurement (Sakano et al., arXiv:1205.3005)."}, "notes": ["The bands, and so the gap, were made self-consistent with spin–orbit coupling, with no atom moved.", "The crystal has an inversion, which with time reversal keeps every level twofold, so no band's spins are split.", "The remaining notes are on the crystal's structure and ground state.", "Nearly all the compounds of Po from which the hull is built are copies of like elements' compounds, so a missing competing phase is likelier than usual.", "Without spin–orbit coupling, the gap in r²SCAN+rVV10 of a compound of Pb, Bi or Po can be far wider than the real one, as it is in PbTe and Bi₂Te₃.", "With spin–orbit coupling a gap in r²SCAN+rVV10 is usually too narrow, so it needn't be nearer the real one than the gap without."], "caution": "Some of these results are doubtful; see the notes after them.", "values": {"r²SCAN_gap_without_the_coupling_eV": 2.02, "r²SCAN_gap_with_the_coupling_eV": 1.44, "valence_top_at": "Γ", "conduction_bottom_at": "Γ", "valence_spin_splitting_meV": 0, "valence_spin_splitting_coefficient_α_eV_Å": 0, "conduction_spin_splitting_meV": 0, "conduction_spin_splitting_coefficient_α_eV_Å": 0}, "structure": {"origin_choice": 2, "cell": {"a": 5.092, "c": 10.093}, "sites": [["Ba", "2a", 0.75, 0.25, 0], ["Ba", "2c", 0.25, 0.25, 0.3296], ["Po", "2c", 0.25, 0.25, 0.7015], ["O", "2c", 0.25, 0.25, 0.0875]], "relaxed_in": "r²SCAN+rVV10", "starting_structure": "a guess, made by putting other elements into another crystal's structure, with its cell estimated from like compounds, by learned potentials and a fit to DFT's volumes"}, "ground_state": {"method": "r²SCAN+rVV10", "program": "dft", "energy_above_hull_meV_per_atom": 0, "magnetic_order": "none"}, "notes_on_the_results": {"notes": ["Without the coupling, the valence edge at Γ has three levels within 51 meV. With it, the second pair of levels there lies 27 meV lower than the first, and the third 86 meV lower. The closest fit to one threefold level has a split-off energy of 64 meV. That doesn't count as a value, since without the coupling another level lies only 126 meV beyond them, and may be among those pairs.", "Without the coupling, the conduction edge isn't a threefold level that lies clear of the other bands, so it gets no split-off energy."]}, "run_times": {"this_property": ["r²SCAN single point, 2 runs (8 atoms): 5 s (75 k-points) and 13 s (150 k-points) on 4 vCPUs.", "r²SCAN single point with band energies, 2 runs (8 atoms, 75 k-points): 9 s (bands at 3 k-points) and 10 s (bands at 43 k-points) on 4 vCPUs.", "r²SCAN+SOC single point with band energies (8 atoms, 75 k-points, with a search for the band edges over many further k-points): 62 s on 16 vCPUs (AMD EPYC).", "Together these used 19 vCPU-minutes."]}}